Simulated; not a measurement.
{"formula": "SrHCl", "space_group": "P4/nmm", "property": "lattice thermal conductivity", "of": {"temperature_K": 600}, "method": {"name": "the phonons' Boltzmann equation with three-phonon, four-phonon and isotope scattering, and wave-like tunnelling between branches, on forces from r²SCAN", "program": "The DFT code, phono3py 4.13 and FourPhonon 1.3, with our own scripts for the force constants", "known_error": "In our test of r²SCAN near 300 K on 7 crystals with such strongly damped phonons, it was typically a factor of 1.4 from the measured value, and mostly too low. None of those was a metal or a magnet, or held hydrogen."}, "notes": ["The conductivity is a mean over directions, for the perfect lattice as it is at 0 K, whether or not that survives to this temperature.", "The force constants were fitted to the forces in 108 randomly displaced supercells, with Born charges found by perturbation theory with r²SCAN.", "The strongest bonds set the cubic forces' share, which says little of a loosely held atom.", "The carriers' medians are weighted by the heat that each mode carries, and that of the free path needn't be the product of the other two. These medians follow whichever modes still carry the heat, so more scattering can raise them.", "Branches are counted from the lowest at each wavevector.", "The phonons' mesh has 2,025 wavevectors, and a listed mode's share of the heat is that of all its equivalent wavevectors together. The modes nearest Γ also stand for the longer waves that the mesh misses, so their shares, and those of the lowest frequencies, depend on the mesh. The four-phonon rates are sampled at random, so the lifetime and share of a mode that is scattered mostly that way can be far off.", "Tunnelling between branches is in the conductivity, and is left out of the shares of the heat and of the medians.", "Hydrogen's zero-point motion is large, and its effect on the force constants is left out. In our test, r²SCAN gave LiH 1.5 times its measured conductivity, and NaH 3 times a pressed pellet's.", "Wavevectors q are in the reciprocal axes of the conventional cell.", "The remaining notes are on the crystal's structure and ground state.", "The gap in r²SCAN is typically 20 to 30% too narrow, by our tests."], "caution": "Some of these results are doubtful; see the notes after them.", "structure": {"origin_choice": 2, "cell": {"a": 4.103, "c": 6.979}, "sites": [["Sr", "2c", 0.25, 0.25, 0.202], ["H", "2a", 0.75, 0.25, 0], ["Cl", "2c", 0.25, 0.25, 0.6489]], "relaxed_in": "r²SCAN", "starting_structure": "a measured one from the Crystallography Open Database"}, "values": {"conductivity_W_per_m_K": 1.9, "conductivity_by_axis_W_per_m_K": {"a": 2.1, "b": 2.1, "c": 1.4}, "isotopically_pure_conductivity_W_per_m_K": 1.9, "conductivity_in_100_nm_grains_W_per_m_K": 1.7, "conductivity_by_axis_within_one_100_nm_grain_W_per_m_K": {"a": 1.9, "b": 1.9, "c": 1.3}, "frequency_below_which_heat_is_carried_in_100_nm_grains_cm-1": {"50%": 83, "90%": 150}, "percent_of_heat_by_the_lowest_three_branches_in_100_nm_grains": 68, "lattice_thermal_diffusivity_mm2_per_s": 0.99, "isochoric_heat_capacity_MJ_per_m3_K": 1.89, "heat_carriers": {"median_free_path_nm": 5.4, "median_speed_km_per_s": 2.3, "median_lifetime_ps": 2.3, "percent_of_heat_capacity_that_carries_half_the_heat": 3.9}, "frequency_below_which_heat_is_carried_cm-1": {"50%": 78, "90%": 147}, "percent_of_heat_by_frequency_cm-1": {"0 to 20": 5, "20 to 40": 17, "40 to 60": 12, "60 to 80": 18, "80 to 100": 17, "100 to 120": 15, "120 to 140": 4, "140 to 160": 6, "160 to 180": 2, "over 180": 4}, "percent_of_heat_by_branch": {"1": 20, "2": 24, "3": 28, "4": 7, "5": 6, "6": 3, "7 to 18": 13}, "modes_that_carry_the_most_heat": [{"branch": 3, "at": "q = (1/15, 0, 0)", "equivalent_wavevectors": 4, "frequency_cm-1": 26, "speed_km_per_s": 4.7, "lifetime_ps": 21, "percent_of_heat": 3.7}, {"branch": 2, "at": "q = (1/15, 1/15, 0)", "equivalent_wavevectors": 4, "frequency_cm-1": 22, "speed_km_per_s": 2.9, "lifetime_ps": 40, "percent_of_heat": 2.2}, {"branch": 3, "at": "q = (1/15, 0, 1/9)", "equivalent_wavevectors": 8, "frequency_cm-1": 36, "speed_km_per_s": 4.6, "lifetime_ps": 6.5, "percent_of_heat": 1.8}, {"branch": 1, "at": "q = (1/15, 0, 1/9)", "equivalent_wavevectors": 8, "frequency_cm-1": 18, "speed_km_per_s": 2.4, "lifetime_ps": 19, "percent_of_heat": 1.4}, {"branch": 1, "at": "q = (1/15, 0, 0)", "equivalent_wavevectors": 4, "frequency_cm-1": 15, "speed_km_per_s": 2.9, "lifetime_ps": 22, "percent_of_heat": 1.4}, {"branch": 3, "at": "q = (0, 0, 1/9)", "equivalent_wavevectors": 2, "frequency_cm-1": 22, "speed_km_per_s": 4.1, "lifetime_ps": 20, "percent_of_heat": 1.3}, {"branch": 2, "at": "q = (1/15, 1/15, 1/9)", "equivalent_wavevectors": 8, "frequency_cm-1": 27, "speed_km_per_s": 2.9, "lifetime_ps": 13, "percent_of_heat": 1.2}, {"branch": 3, "at": "q = (2/15, 1/15, 1/9)", "equivalent_wavevectors": 16, "frequency_cm-1": 62, "speed_km_per_s": 4.4, "lifetime_ps": 2.6, "percent_of_heat": 1.0}], "heat_capacity_weighted_anharmonic_linewidth_percent_of_frequency": 6.7, "cubic_forces_at_classical_thermal_displacements_percent_of_harmonic": 27, "four_phonon_percent_of_heat_carrying_phonons_scattering": 22, "tunnelling_percent_of_conductivity": 11}, "ground_state": {"method": "r²SCAN", "program": "dft", "energy_above_hull_meV_per_atom": 0, "magnetic_order": "none"}, "notes_on_the_results": {"notes": ["The conductivity would be 41% higher without four-phonon scattering, and 2% lower in the relaxation-time approximation.", "Our own correction for the longest sound waves, which phono3py's mesh samples poorly, gives 6% of the conductivity.", "The grains' walls are taken to scatter every phonon. The conductivity in grains includes 0.20 W/(m K) of tunnelling, which was calculated again with the walls' scattering added to the modes' widths. The values by axis within one grain include tunnelling.", "Tunnelling isn't calculated again for the mean values without four-phonon scattering and with one isotope of each element, but is held at 0.20 W/(m K).", "By the fitted force constants, the lowest optical mode at Γ is 101 cm⁻¹, moving the atoms mostly perpendicular to c, with 87% of its kinetic energy on Sr and 13% on Cl; and the lowest mode of the waves that double the cell, at Z, is 53 cm⁻¹, moving the atoms mostly perpendicular to c, with 88% of its kinetic energy on Sr and 11% on Cl. A mode can be low because its atoms are heavy, so these shares needn't show which atom is held most loosely.", "At 600 K its phonons are strongly damped. Heat then also shifts their frequencies, which is left out, and can change the value by a third or more.", "A separate calculation of its harmonic spectrum, by frozen waves, found no imaginary mode at its own wavevectors."]}, "run_times": {"this_property": ["Drawing of randomly displaced supercells: 1 s on 4 vCPUs (Intel Xeon).", "r²SCAN single point, 112 runs: from 6 s (18 atoms, 12 k-points) to 18 s (30 atoms, 12 k-points) on 4 vCPUs (AMD EPYC), summing to 20 min.", "r²SCAN DFPT permittivity and Born charges with their ground state (6 atoms, 72 k-points, further k-points of its own for the field's response): 5 s on 4 vCPUs (AMD EPYC 9R45).", "phono3py and FourPhonon, phonon Boltzmann transport with three-phonon scattering and randomly sampled four-phonon processes, after a fit of force constants to given forces (6 atoms, 2,025 three-phonon q-points): 3.6 min on 16 vCPUs (AMD EPYC).", "Together these used 2.3 vCPU-hours."]}}